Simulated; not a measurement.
{"formula": "BaAg2ZnF6", "space_group": "P2_1/c", "property": "relaxed structure and formation energy", "method": {"name": "r²SCAN", "program": "dft", "known_error": "On oxides and halides in our tests, it missed measured formation enthalpies by 0.07 eV per atom and volumes by 1% on average. Its competing phases and elements may have used any of our builds. Put on one zero, their energies agreed within 0.13 meV per atom in nine of ten, but about one magnetic run in fifty ended in another state."}, "notes": ["A learned potential took the relaxation's first steps, and DFT finished it. No distortion of lower symmetry was looked for, except any that an order of spins or orbitals brings, so the crystal may be unstable against one.", "The hull is built from a list of measured and predicted phases of these elements, in the same method. Most of those were relaxed by a learned potential and then loosely by DFT, which in a few left the potential's cell as it was.", "In our tests the cohesive energies of 22 transition metals missed by 0.4 eV per atom on average, and a compound carries its elements' errors in proportion.", "A label such as F1 counts that element's sites, in the structure's order.", "The formation energy is relative to fcc Ag, bcc Ba, hcp Zn and F₂ molecules.", "Our list of phases has no other structure of this formula, so none was compared.", "r²SCAN puts Cu's and Ag's filled d levels too high, so such a compound's gap is typically 1 to 2 eV too narrow, and can close."], "structure": {"cell": {"a": 5.842, "b": 6.276, "c": 10.289, "beta": 125.13}, "sites": [["Ag", "4e", 0.2511, 0.0465, 0.7372], ["Ba", "2a", 0, 0, 0], ["Zn", "2d", 0.5, 0, 0.5], ["F", "4e", 0.1576, 0.1099, 0.2863], ["F", "4e", 0.2487, 0.6525, 0.0383], ["F", "4e", 0.4526, 0.2345, 0.1038]], "relaxed_in": "r²SCAN", "before_relaxation": {"source": "a calculated one from the Alexandria database", "space_group": "P2_1/c", "cell": {"a": 5.989, "b": 6.253, "c": 10.47, "beta": 123.13}, "sites": [["Ag", "4e", 0.2637, 0.0553, 0.747], ["Ba", "2a", 0, 0, 0], ["Zn", "2d", 0.5, 0, 0.5], ["F", "4e", 0.1528, 0.0939, 0.2851], ["F", "4e", 0.2759, 0.6574, 0.0591], ["F", "4e", 0.4394, 0.2223, 0.0888]]}}, "values": {"formation_energy_eV_per_atom": -2.433, "energy_above_hull_meV_per_atom": 77, "cohesive_energy_eV_per_atom": 3.89, "band_gap_eV": 2.44, "gap_is_direct": false, "least_direct_gap_eV": 2.55, "density_g_per_cm3": 5.73, "volume_Å3_per_atom": 15.43, "magnetic_order": "none", "dimensions_of_bonding": 3, "is_polar": false, "nearest_neighbours_Å": {"Zn–F": 1.97, "Ag–F": 2.35, "Ba–F": 2.52}, "neighbours": {"Ag": "6 F at 2.35 to 2.73 Å [1 more F at 3.11 Å]", "Ba": "6 F (2 at 2.52, 2 at 2.62 and 2 at 2.65 Å) [BaF₆ octahedron, angles 75 to 105°]", "Zn": "6 F (2 at 1.97, 2 at 2.06 and 2 at 2.08 Å) [ZnF₆ octahedron, angles 87 to 93°]", "F1": "1 Zn at 2.06 Å, 2 Ag at 2.35 and 2.46 Å and 1 Ba at 2.62 Å", "F2": "1 Zn at 1.97 Å, 2 Ag at 2.39 and 2.73 Å and 1 Ba at 2.52 Å", "F3": "1 Zn at 2.08 Å, 2 Ag at 2.35 and 2.65 Å and 1 Ba at 2.65 Å"}, "shortest_distances_of_other_pairs_Å": {"Ag–Ba": 3.48, "Ag–Zn": 3.5}, "lowest_mixture_of_other_formulas": [{"formula": "Ba6Zn7F26", "space_group": "C2/m", "share_of_atoms": 0.557, "formation_energy_eV_per_atom": -3.351, "structure_is_from": "the Materials Project"}, {"formula": "AgF", "space_group": "P6_3/mmc", "share_of_atoms": 0.4, "formation_energy_eV_per_atom": -1.159, "structure_is_from": "our own calculations"}, {"formula": "BaF2", "space_group": "Fm-3m", "share_of_atoms": 0.043, "formation_energy_eV_per_atom": -4.183, "structure_is_from": "the Materials Project"}], "energy_above_that_mixture_meV_per_atom": 77}, "notes_on_the_results": {"notes": ["Through its 6 F, Ag shares a face with 1 Ba, edges with 1 Ag and 2 Zn, and corners with 4 Ag (Ag–F–Ag 113 to 133°), 3 Ba and 2 Zn. Through its 6 F, Ba shares faces with 2 Ag, and corners with 6 Ag and 6 Zn. Through its 6 F, Zn shares edges with 4 Ag, and corners with 4 Ag and 6 Ba.", "The AgF in the mixture lies 20 meV per atom below a measured form, which is in space group Fm-3m (COD 9008598).", "No moments survive from a start with parallel spins.", "The band gap is indirect, from the zone-boundary point k = (0.5, 0, −1) to Γ. The least direct gap lies at Γ. Here k is in the reciprocal axes of the conventional cell."]}, "run_times": {"relaxation_and_ground_state": ["The learned potential PET-MAD, first guess at the structure, which DFT may not use (20 atoms): 20 s on 4 vCPUs (AMD EPYC).", "r²SCAN single point (20 atoms, 36 k-points, spin-polarised): 25 s on 4 vCPUs (AMD EPYC).", "r²SCAN single point (20 atoms, 126 k-points): 14 s on 16 vCPUs (AMD EPYC).", "r²SCAN relaxation (20 atoms, 36 k-points, 8 steps): 14 s on 16 vCPUs (AMD EPYC).", "r²SCAN single point with band energies (20 atoms, 36 k-points, bands at 94 k-points): 18 s on 16 vCPUs (AMD EPYC).", "r²SCAN single point with band energies (20 atoms, 36 k-points, bands at 20 k-points): 22 s on 4 vCPUs (AMD EPYC).", "Together these used 17 vCPU-minutes."]}}